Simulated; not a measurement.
{"formula": "Sr2Ni2GeN", "space_group": "Immm", "property": "relaxed structure and formation energy", "method": {"name": "r²SCAN", "program": "dft", "known_error": "On magnetic metals in our tests, it missed measured formation enthalpies by 0.08 eV per atom and volumes by 2% on average. Its competing phases and elements may have used any of our builds. Put on one zero, their energies agreed within 0.13 meV per atom in nine of ten, but about one magnetic run in fifty ended in another state."}, "notes": ["A learned potential took the relaxation's first steps, and DFT finished it. No distortion of lower symmetry was looked for, except any that an order of spins or orbitals brings, so the crystal may be unstable against one.", "The hull is built from a list of measured and predicted phases of these elements, in the same method. Most of those were relaxed by a learned potential and then loosely by DFT, which in a few left the potential's cell as it was.", "In our tests the cohesive energies of 22 transition metals missed by 0.4 eV per atom on average, and a compound carries its elements' errors in proportion.", "The states at the Fermi level are averaged over about 0.1 eV.", "Our list of phases has no other structure of this formula, so none was compared."], "caution": "Some of these results are doubtful; see the notes after them.", "structure": {"cell": {"a": 4.017, "b": 6.123, "c": 9.337}, "sites": [["Sr", "4i", 0, 0, 0.316], ["Ni", "4g", 0, 0.2064, 0], ["Ge", "2b", 0, 0.5, 0.5], ["N", "2d", 0.5, 0, 0.5]], "relaxed_in": "r²SCAN", "before_relaxation": {"source": "a calculated one, made by putting other elements into a structure from the Materials Project or the Crystallography Open Database and relaxing it with the learned potential PET-OMat", "space_group": "Immm", "cell": {"a": 4.014, "b": 6.183, "c": 9.46}, "sites": [["Sr", "4i", 0, 0, 0.3168], ["Ni", "4g", 0, 0.208, 0], ["Ge", "2b", 0, 0.5, 0.5], ["N", "2d", 0.5, 0, 0.5]]}}, "values": {"formation_energy_eV_per_atom": -0.593, "energy_above_hull_meV_per_atom": 6, "cohesive_energy_eV_per_atom": 4.19, "band_gap_eV": 0.0, "states_at_fermi_level_per_eV_per_atom": 0.49, "unenhanced_sommerfeld_coefficient_mJ_per_K2_per_mol_of_atoms": 1.16, "density_g_per_cm3": 5.48, "volume_Å3_per_atom": 19.14, "magnetic_order": "ferromagnetic", "kind_of_order_is_decided_in_this_method": false, "net_moment_μB_per_formula_unit": 1.12, "dimensions_of_bonding": 3, "is_polar": false, "nearest_neighbours_Å": {"Ni–N": 1.8, "Ni–Ge": 2.37, "Sr–N": 2.64}, "neighbours": {"Sr": "2 N at 2.64 Å (99° apart), 6 Ni (4 at 3.20 and 2 at 3.21 Å), 1 Sr at 3.44 Å and 4 Ge (2 at 3.51 and 2 at 3.57 Å)", "Ni": "1 N at 1.80 Å, 2 Ge at 2.37 Å, 1 Ni at 2.53 Å and 6 Sr (4 at 3.20 and 2 at 3.21 Å)", "Ge": "4 Ni at 2.37 Å and 8 Sr (4 at 3.51 and 4 at 3.57 Å)", "N": "2 Ni at 1.80 Å (180° apart) and 4 Sr at 2.64 Å [NNi₂Sr₄ octahedron, angles 81 to 99°]"}, "lowest_mixture_of_other_formulas": [{"formula": "SrNiN", "space_group": "Pnma", "share_of_atoms": 0.5, "formation_energy_eV_per_atom": -0.643, "structure_is_from": "the Materials Project"}, {"formula": "SrNiGe", "space_group": "P2_13", "share_of_atoms": 0.5, "formation_energy_eV_per_atom": -0.554, "structure_is_by_analogy": true}], "energy_above_that_mixture_meV_per_atom": 6}, "notes_on_the_results": {"notes": ["The formation energy is relative to fcc Sr (ferromagnetic in r²SCAN, unlike the real metal; the moments lower that metal by about 8 meV per Sr atom), ferromagnetic fcc Ni, diamond Ge and N₂ molecules.", "The SrNiGe in the mixture lies 3 meV per atom below a measured form, which is in space group Pnma (COD 4335169).", "The magnetic order is undecided, since the lowest states are too close to rank with confidence. DFT often gives a metal weak moments that the real one lacks, so this one's may not be real."]}, "run_times": {"relaxation_and_ground_state": ["r²SCAN single point, 6 runs (6 atoms): from 10 s (540 k-points, light settings) to 31 s (768 k-points, spin-polarised) on 4 vCPUs (AMD EPYC), summing to 1.8 min.", "r²SCAN single point, 10 runs (spin-polarised): from 11 s (12 atoms, 270 k-points, light settings) to 34 s (24 atoms, 192 k-points, light settings) on 16 vCPUs (AMD EPYC), summing to 2.6 min.", "r²SCAN relaxation, 2 runs (6 atoms, spin-polarised): 12 s (320 k-points, 5 steps) and 16 s (768 k-points, 4 steps) on 16 vCPUs (AMD EPYC).", "r²SCAN single point (6 atoms, 540 k-points, spin-polarised, light settings): 2.0 min on 4 vCPUs (AMD EPYC).", "r²SCAN single point with band energies (6 atoms, 768 k-points, bands at 323 k-points, spin-polarised): 23 s on 16 vCPUs (AMD EPYC).", "Together these used 71 vCPU-minutes."]}}